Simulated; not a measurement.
{"conductor": "TiC (rock salt)", "boundary": "Σ51 (117)[1-10] symmetric tilt boundary", "disorientation_deg": 22.8, "series": ["The resistance of grain boundaries in TiC (rock salt): symmetric tilt about [1-10]", "The resistance of the Σ51 (117)[1-10] symmetric tilt boundary in cubic conductors"], "method": "Landauer transmission at zero bias between two semi-infinite perfect crystals, from plane-wave PAW DFT in our DFT code, in r²SCAN, PBEsol and LAK (the meta-GGA of Lebeda, Aschebrock and Kümmel), all on one structure. The junction's potential comes from a slab of 228 atoms, with about 25 Å or more of each crystal, k-points that span 57 Å or more, Fermi–Dirac occupations at 300 K and no search for lower electronic states. Each crystal's potential comes from a bulk run of its own. The plane waves fade out smoothly around 390 eV in r²SCAN, 390 eV in PBEsol and 570 eV in LAK. The conductance per area, G, is averaged over the electrons' energies at 300 K, with the atoms at rest, and is summed over 1,102 inequivalent k-points in r²SCAN, which the program refined. With G₁ and G₂ the perfect crystals' ballistic conductances, the specific resistance is 1/G − (1/G₁ + 1/G₂)/2, a formula that takes the arriving electrons' directions to be randomised. 1 fΩ m² is 10⁻¹⁵ Ω m². In r²SCAN, PBEsol and LAK we left out the program's second self-consistent run, at 300 K and on refined k-points.", "structure_found_by": "The clean boundary is flat, ordered and at 0 K. 642 trials on interatomic potentials, ranked by the learned potential PET-MAD, proposed its forms, at the crystal's own composition. r²SCAN relaxed the best in a periodic bicrystal, whose boundaries are about 13 Å apart, and this is the lowest that ended soundly, or the simplest that ties with it. It was then set between two perfect crystals at r²SCAN's lattice, which were held at the offset of that bicrystal's grains, and r²SCAN relaxed the 19 Å between them again, in a slab with about 7 Å or more of each.", "tests": "On 15 ordered grain boundaries in 11 conductors, 25 Å of each crystal in the slab changed the resistance by at most 0.5%. Relaxing a region about 10 Å thicker around each of those boundaries changed its resistance by at most 2%. As a second code, SIESTA with TBtrans repeated 200 of our smaller ordered boundaries in PBEsol, on the same structures and by the same formula. Of those, 95 had a guest, and 183 were drawn at random. It gave no result on 2 more. Our DFT code's whole resistance differed from SIESTA's by a median 1.3%, and by at most 20%.", "lab_check": "We found no usable measurement of the resistance of a boundary or fault in such a compound. On elemental metals' clean boundaries this method missed its lab check, as in earlier studies, since real polycrystals resisted up to several times as much.", "results": {"r²SCAN": {"specific_resistance_fOhm_m2": 12.0, "conductance_per_fOhm_m2": 0.06583, "perfect_crystal's_ballistic_conductance_per_fOhm_m2": 0.309, "percent_of_channels_reflected": 78.7, "program's_estimate_of_the_k_sum's_error_in_the_conductance_percent": 0.9}, "PBEsol": {"specific_resistance_fOhm_m2": 12.6, "conductance_per_fOhm_m2": 0.06299, "perfect_crystal's_ballistic_conductance_per_fOhm_m2": 0.309, "percent_of_channels_reflected": 79.6, "program's_estimate_of_the_k_sum's_error_in_the_conductance_percent": 0.9}, "LAK": {"specific_resistance_fOhm_m2": 11.0, "conductance_per_fOhm_m2": 0.07061, "perfect_crystal's_ballistic_conductance_per_fOhm_m2": 0.314, "percent_of_channels_reflected": 77.5, "program's_estimate_of_the_k_sum's_error_in_the_conductance_percent": 0.8}}, "range_across_methods_as_percent_of_their_mean": 14.0, "resistivity_that_one_such_boundary_across_a_line_every_10_nm_would_add_uOhm_cm": {"r²SCAN": 120, "PBEsol": 126, "LAK": 110}, "copper_calculated_likewise": {"boundary": "Σ5 (210)[001] symmetric tilt boundary", "specific_resistance_fOhm_m2": {"r²SCAN": 0.142, "PBEsol": 0.14, "LAK": 0.146}, "this_boundary's_over_that": {"r²SCAN": 85, "PBEsol": 90, "LAK": 75}}, "the_boundary": {"about": "In r²SCAN, for the clean boundary in the periodic bicrystal. A bond joins unlike atoms within 2.7 Å. An atom is disturbed if its neighbours lie, as a root mean square, over a tenth of the shortest bond from their places in either grain.", "lattice_constants_A": [4.328, 4.328, 4.328], "energy_J_m2": 2.018, "excess_volume_A3_per_A2": 0.49, "repeat's_area_A2": 33.4, "the_boundary's_plane_is": "no mirror or glide plane", "disturbed_atoms_per_nm2": 50.8, "net_bonds_missing_per_nm2": 12.0, "shortest_distances_A": {"bicrystal": {"C–C": 1.39, "C–Ti": 1.99, "Ti–Ti": 2.87}, "bulk": {"C–C": 3.06, "C–Ti": 2.16, "Ti–Ti": 3.06}}}, "its_electrons": {"method": "r²SCAN", "percent_reflected_at_0.15_eV_below_the_Fermi_level_at_it_and_0.15_eV_above": [84, 79, 65], "least_and_most_Bader_charge_e": {"between_the_crystals": {"Ti": [1.57, 1.81], "C": [-1.86, -1.14]}, "in_the_lower_crystal": {"C": -1.79, "Ti": 1.79}}}, "structure": {"repeat_in_the_plane_A": [[3.0601, 0.0, 0.0], [1.53, 10.9266, 0.0]], "lower_crystal": {"fills_the_heights_below_A": 3.7, "vectors_A": [[-3.0601, 0.0, 0.0], [1.53, -10.9266, 0.0], [0.0, 2.9995, 0.606]], "atoms_A": [["Ti", 3.06, 0.48, 3.852], ["C", 3.06, 3.051, 6.579]]}, "atoms_between_A": [["Ti", 3.06, 0.478, 3.846], ["C", 1.53, 1.981, 4.143], ["Ti", 3.06, 3.485, 4.452], ["C", 1.53, 4.987, 4.761], ["Ti", 3.06, 6.476, 5.075], ["C", 1.53, 7.972, 5.383], ["Ti", 3.06, 9.465, 5.663], ["C", 3.06, 0.037, 5.963], ["Ti", 1.53, 1.549, 6.243], ["C", 3.06, 3.06, 6.547], ["Ti", 1.53, 4.565, 6.882], ["C", 3.06, 6.055, 7.222], ["Ti", 1.53, 7.542, 7.51], ["C", 3.06, 9.022, 7.822], ["Ti", 1.53, 10.526, 8.052], ["C", 1.53, 1.106, 8.34], ["Ti", 3.06, 2.619, 8.61], ["C", 1.53, 4.14, 8.989], ["Ti", 3.06, 5.626, 9.351], ["C", 1.53, 7.116, 9.743], ["Ti", 3.06, 8.638, 9.95], ["C", 1.53, 10.095, 10.232], ["Ti", 1.53, 0.638, 10.381], ["C", 3.06, 2.201, 10.651], ["Ti", 1.53, 3.666, 10.986], ["C", 3.06, 5.148, 11.582], ["Ti", 1.53, 6.797, 11.801], ["C", 3.06, 8.19, 12.234], ["Ti", 1.53, 9.695, 12.49], ["C", 1.53, 0.327, 12.551], ["Ti", 3.06, 1.683, 12.571], ["C", 3.06, 4.331, 12.708], ["Ti", 1.53, 3.514, 14.167], ["C", 3.06, 2.098, 14.514], ["Ti", 1.53, 0.487, 14.724], ["C", 1.53, 9.925, 14.84], ["Ti", 3.06, 8.449, 15.205], ["C", 1.53, 6.978, 15.501], ["Ti", 3.06, 5.581, 15.956], ["C", 1.53, 4.058, 16.133], ["Ti", 3.06, 2.507, 16.539], ["C", 1.53, 0.99, 16.79], ["Ti", 1.53, 10.418, 17.08], ["C", 3.06, 8.921, 17.317], ["Ti", 1.53, 7.469, 17.693], ["C", 3.06, 5.949, 17.966], ["Ti", 1.53, 4.45, 18.319], ["C", 3.06, 2.954, 18.606], ["Ti", 1.53, 1.441, 18.904], ["C", 1.53, 10.859, 19.181], ["Ti", 3.06, 9.378, 19.496], ["C", 1.53, 7.87, 19.782], ["Ti", 3.06, 6.378, 20.11], ["C", 1.53, 4.88, 20.404], ["Ti", 3.06, 3.374, 20.72], ["C", 1.53, 1.873, 21.012], ["Ti", 3.06, 0.374, 21.311], ["C", 3.06, 9.798, 21.609], ["Ti", 1.53, 8.304, 21.914], ["C", 3.06, 6.807, 22.22], ["Ti", 1.53, 5.305, 22.522], ["C", 3.06, 3.807, 22.829]], "upper_crystal": {"fills_the_heights_above_A": 22.973, "vectors_A": [[3.0601, 0.0, 0.0], [-1.53, 10.9266, 0.0], [0.0, -2.9995, 0.606]], "atoms_A": [["Ti", 1.53, 10.446, 17.065], ["C", 1.53, 7.875, 19.792]]}}, "run_times": ["r²SCAN relaxation between two leads, in our DFT code (108 atoms): 122 s on 32 vCPUs (Intel Xeon).", "r²SCAN transmission in our DFT code (228 atoms): 199 s on one H100.", "PBEsol transmission in our DFT code (228 atoms): 5,379 s on 32 vCPUs (Intel Xeon).", "LAK transmission in our DFT code, in which at least one calculation stopped for want of memory (228 atoms): 1,091 s on 32 vCPUs (AMD EPYC 9755).", "LAK transmission in our DFT code (228 atoms): 284 s on one H100."]}